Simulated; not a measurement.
{"formula": "K4Au6S5", "space_group": "P-62c", "property": "dielectric response", "method": {"name": "r²SCAN perturbation theory for the field, and r²SCAN+rVV10 finite displacements for the vibrations, at 0 K", "program": "dft", "known_error": "In our tests against measurements, in r²SCAN, electronic permittivities under 5, in transition metals' compounds, were typically 10% off (4 crystals), and static ones under 20 were 4% off (85, mostly measured at room temperature)."}, "notes": ["The indices and the reflectance, at normal incidence, hold well below the gap and above the vibrations, and the polarisability is by Clausius and Mossotti's relation. A single permittivity is a mean over directions, and the single index and the reflectance follow from the mean electronic permittivity. The principal indices are listed lowest first, and the birefringence is their spread.", "Tensors have x along a and y in the plane of a and b, and a Born tensor is that of the atom at its site's listed position, with a row for each direction of the field. An element's sites are numbered in the structure's order.", "The listed frequencies are harmonic, at Γ and transverse, with each degenerate set given once. Stability away from Γ wasn't calculated.", "The static permittivity is for a cell that keeps its shape, so it leaves out any part from a piezoelectric strain.", "The values leave out spin–orbit coupling.", "The remaining notes are on the crystal's structure and ground state.", "The gap in r²SCAN+rVV10 is typically 20 to 30% too narrow, by our tests.", "With spin–orbit coupling a gap in r²SCAN+rVV10 is usually too narrow, so it needn't be nearer the real one than the gap without."], "caution": "The crystal's structure or ground state is in some doubt; see the notes after the results.", "values": {"static_permittivity": 7.53, "electronic_permittivity": 4.96, "ionic_permittivity": 2.57, "refractive_index": 2.23, "principal_refractive_indices": [2.169, 2.169, 2.34], "birefringence": 0.171, "reflectance_below_the_gap": 0.145, "electronic_polarisability_Å3_per_formula_unit": 52.6, "static_permittivity_tensor": [[7.08, 0, 0], [0, 7.08, 0], [0, 0, 8.43]], "electronic_permittivity_tensor": [[4.71, 0, 0], [0, 4.71, 0], [0, 0, 5.48]], "born_charges_e": [{"site": "K1", "mean": 1.51, "tensor": [[1.55, 0, 0], [0, 1.55, 0], [0, 0, 1.42]]}, {"site": "K2", "mean": 1.24, "tensor": [[1.44, 0.1, 0], [0.25, 1.02, 0], [0, 0, 1.25]]}, {"site": "Au", "mean": 0.11, "tensor": [[0.52, -0.15, -0.47], [-0.08, -0.51, 0.27], [-0.55, 0.32, 0.32]]}, {"site": "S1", "mean": -0.93, "tensor": [[-0.88, 0.12, 0], [-0.12, -0.88, 0], [0, 0, -1.04]]}, {"site": "S2", "mean": -1.34, "tensor": [[-1.42, -0.03, 0], [-0.04, -0.92, 0], [0, 0, -1.67]]}], "infrared_active_frequencies_cm-1": [33, 45, 56, 57, 73, 75, 77, 82, 84, 103, 104, 109, 135, 140, 150, 152, 317, 317, 320, 330, 344, 345], "permittivity_that_each_adds": [0.03, 0.02, 0.0, 0.0, 0.02, 0.0, 0.19, 0.69, 0.16, 0.13, 0.49, 0.0, 0.09, 0.11, 0.36, 0.02, 0.0, 0.04, 0.06, 0.07, 0.03, 0.05], "other_optical_frequencies_cm-1": [20, 32, 43, 47, 47, 48, 49, 55, 56, 58, 61, 67, 71, 73, 78, 83, 88, 98, 100, 106, 108, 113, 137, 141, 153, 157, 312, 315, 320, 323, 325, 329, 330, 333, 360, 360], "highest_polar_longitudinal_frequency_cm-1": 350}, "structure": {"cell": {"a": 9.542, "c": 9.824}, "sites": [["K", "2a", 0, 0, 0], ["K", "6h", 0.0653, 0.4188, 0.25], ["Au", "12i", 0.1636, 0.717, 0.584], ["S", "4f", "1/3", "2/3", 0.0526], ["S", "6h", 0.2538, 0.2261, 0.25]], "relaxed_in": "r²SCAN+rVV10", "starting_structure": "a measured one from the Crystallography Open Database"}, "ground_state": {"method": "r²SCAN+rVV10", "program": "dft", "energy_above_hull_meV_per_atom": 0, "magnetic_order": "none"}, "notes_on_the_results": {"notes": ["Of the 2.57 that the ions add to the mean permittivity, 0.69 comes from the vibration at 82 cm⁻¹ (kinetic energy 82% K and 15% Au), 0.49 from that at 104 cm⁻¹ (79% K and 17% Au) and 0.36 from that at 150 cm⁻¹ (58% S and 37% K). The lowest vibration that adds 0.1 or more is at 77 cm⁻¹ (66% Au and 29% K), and adds 0.19. The polar vibrations' mean frequency, weighted by what each adds and taken over inverse squares, is 101 cm⁻¹. That leaves out those under 77 cm⁻¹, which together add only 0.07.", "The lowest optical vibration's kinetic energy is 75% Au and 16% S, and the highest one's 98% S.", "The remaining notes are on the crystal's structure and ground state.", "Learned potentials relaxed some other structures of this formula and put them higher, and DFT didn't calculate them, so one may still be lower.", "The ground state's band edges weren't searched for again with spin–orbit coupling, so its gap with that may be too wide."]}, "run_times": {"this_property": ["r²SCAN+rVV10 finite-difference Γ-point phonons with their ground state (30 atoms, 3×3×3 k-mesh): 13 s on one H100 GPU.", "r²SCAN DFPT permittivity and Born charges with their ground state (30 atoms, 3×3×3 k-mesh, further k-points of its own for the field's response): 7 s on one H100 GPU.", "Together these used 20 s of an H100."]}}